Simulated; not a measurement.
{"formula": "CaPbTeO6", "space_group": "P312", "property": "orbital make-up of the electronic states", "method": {"name": "r²SCAN, with Löwdin's projections of the states", "program": "our DFT code", "known_error": "In our tests on 61 crystals, our DFT code and VASP agreed within 0.05 eV on a centre and 1 point on a share nine times in ten, but another choice of orbitals often changes a share by 10 to 60% of itself, and typically moves a centre by 0.1 eV, or by 0.3 for an early metal's d and 0.7 for a metal's p."}, "notes": ["Our DFT code projects the states on free atoms' orbitals, made orthogonal by Löwdin's method, and our own script averages over energy, so counts and shares are approximate.", "A shell's centre is the mean energy of the middle 80% of its filled states, over all its element's atoms, and its marks are the means around their 10% and 90% points. Its count includes its share of the bonds, so a formally empty shell has one too.", "What a shell has below the lowest energy that is counted, as in the 2s bands of N, O and F, is left out, so its count can be short.", "Energies are from the valence-band top, and states are counted down to −12 eV, or −17 for Pb 6s and Te 5s. A shell may have gaps between its marks, so its centre is a mean and needn't be a level. Weight in a distant band can pull a mark far out, and the centre too.", "The shares of the highest filled and the lowest empty state are means over any states that are degenerate with them. Those within 0.3 eV can differ, since a flatter band nearby can outweigh that state.", "The rest of the states lies in shells that aren't named, such as most elements' outer s, or in no orbital, as between the atoms. Most metals' empty p shells aren't projected on, so their neighbours' counts and shares take in part of that weight.", "The empty d shell of Ca is projected on for the shares, and not for the counts.", "The d shell of Ca is wide enough to take in part of the neighbours' states, so its weight in the filled states can be too high.", "These states are calculated without spin–orbit coupling, which would split Pb 6p and Te 5p.", "The remaining notes are on the crystal's structure and ground state.", "The gap in r²SCAN is typically 20 to 30% too narrow, by our tests."], "values": {"filled_shells": {"Pb 6s": {"electrons_per_atom": 0.9, "centre_eV": -6.71, "lower_mark_eV": -8.9, "upper_mark_eV": -6.1}, "Pb 6p": {"electrons_per_atom": 0.9, "centre_eV": -3.26, "lower_mark_eV": -5.1, "upper_mark_eV": -1.7}, "Te 5s": {"electrons_per_atom": 0.7, "centre_eV": -9.03, "lower_mark_eV": -9.5, "upper_mark_eV": -8.1}, "Te 5p": {"electrons_per_atom": 1.2, "centre_eV": -4.79, "lower_mark_eV": -5.1, "upper_mark_eV": -3.9}, "O 2p": {"electrons_per_atom": 5.0, "centre_eV": -1.93, "lower_mark_eV": -5.2, "upper_mark_eV": -0.3}}, "shares_within_0.3_eV_of_the_valence_band_top_percent": {"O 2p": 97, "Ca 3d": 1, "the rest": 2}, "shares_within_0.3_eV_of_the_conduction_band_bottom_percent": {"O 2p": 37, "Pb 6s": 24, "Te 5s": 7, "the rest": 32}, "shares_of_the_highest_filled_state_percent": {"O 2p": 97, "Ca 3d": 1, "the rest": 2}, "shares_of_the_lowest_empty_state_percent": {"O 2p": 33, "Pb 6s": 23, "Te 5s": 7, "the rest": 37}}, "structure": {"cell": {"a": 5.417, "c": 4.971}, "sites": [["Ca", "1a", 0, 0, 0], ["Pb", "1d", "1/3", "2/3", 0.5], ["Te", "1f", "2/3", "1/3", 0.5], ["O", "6l", 0.3786, 0.0322, 0.7214]], "relaxed_in": "r²SCAN", "starting_structure": "a calculated one, made by putting other elements into a structure from the Materials Project or the Crystallography Open Database and relaxing it with the learned potential PET-OMat"}, "ground_state": {"method": "r²SCAN", "program": "our DFT code", "energy_above_hull_meV_per_atom": 7, "magnetic_order": "none"}, "notes_on_the_results": {"notes": ["The remaining notes are on the crystal's structure and ground state.", "The crystal lies 7 meV per atom above another structure of this formula, one from Alexandria in space group P-31c."]}, "run_times": {"this_property": ["Our DFT code, r²SCAN single point with density of states, 2 runs (9 atoms, 180 k-points, 1,584-point k-mesh for the density of states): 12 to 17 s each on 16 vCPUs (Intel Xeon).", "Of these, the runs added for the analysis of the shells (methods run: r²SCAN) used 3.2 vCPU-minutes.", "Of these, the runs added for the analysis of the band edges (methods run: r²SCAN) used 4.5 vCPU-minutes.", "A calculation may also rest on runs that weren't added for it."]}}